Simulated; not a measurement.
{"formula": "YMg7Ag5", "space_group": "Imm2", "property": "optical response and colour of a metal", "method": {"name": "r²SCAN", "program": "dft", "known_error": "In our tests on 21 metals, its reflectance near 633 nm missed the measured one by 4 percentage points in the median, but by 19 to 28 in copper, TiN and AuAl₂, and in an earlier test by 38 in VN."}, "notes": ["The spectrum is that of independent particles, without local fields or spin–orbit coupling. The free electrons' damping isn't calculated, but taken as 0.1 eV. The transitions between bands are smeared by 0.1 eV, and their lifetimes, which would smooth peaks and dips, are left out.", "A reflectance is a flat surface's at normal incidence, and the colour is that of its mirror reflection in daylight. They and ε are means over polarisations. The film is free-standing and has that mean ε, and the sunlight is AM1.5G. The sphere is far smaller than the wavelength, and a value for a range is a mean over photon energy. The dip is the lowest clear local minimum from 390 to 750 nm, and its place is only rough.", "r²SCAN puts the filled d bands of Ag too high, so any transitions from them begin too low, in a true metal by some tenths of an eV.", "The lowest plasmon is taken as the first energy at which ε₁ rises through zero with an ε₂ under 2, or under 5 if that zero is sharp. The strongest peak of energy loss can lie far higher. Over 8 eV ε₁ often grazes zero, so the plasmon can be many eV wide, and another zero could have counted. Its energy hasn't been tested against measurement."], "structure": {"cell": {"a": 5.59, "b": 9.759, "c": 9.629}, "sites": [["Y", "2a", 0, 0, 0], ["Mg", "2a", 0, 0, 0.3362], ["Mg", "2a", 0, 0, 0.6503], ["Mg", "2b", 0, 0.5, 0.2733], ["Mg", "4d", 0, 0.2962, 0.4988], ["Mg", "4d", 0, 0.3452, 0.9831], ["Ag", "2b", 0, 0.5, 0.7084], ["Ag", "8e", 0.2481, 0.2542, 0.2433]], "relaxed_in": "r²SCAN", "starting_structure": "a calculated one from the Alexandria database"}, "values": {"unscreened_plasma_energy_of_free_electrons_eV": 4.35, "least_unscreened_plasma_energy_over_polarisations_eV": 4.27, "polarisation_of_plasmon_and_onset": "none, as they are those of the mean ε", "lowest_plasmon_eV": 9.27, "interband_onset_eV": null, "reflectance_percent": {"450 nm": 56, "550 nm": 68, "633 nm": 76, "650 nm": 78}, "permittivity_at_633_nm": {"ε1": -13, "ε2": 8.4}, "dip_in_reflectance": {"wavelength_nm": 440, "reflectance_percent": 55}, "interband_ε2": {"0.5 eV": 159, "0.75 eV": 67, "1 eV": 32, "1.25 eV": 20, "1.5 eV": 12, "2 eV": 8.2, "3 eV": 8.9, "5 eV": 3.2}, "plasmonic_quality_−ε1/ε2_at_633_nm": 1.5, "colour_CIELAB": {"L*": 86, "a*": 2, "b*": 10, "C*": 10}, "sunlight_absorbed_by_an_opaque_piece_percent": 23, "daylight_through_a_10_nm_film_percent": 39, "width_of_hyperbolic_range_eV": 0.0, "absorption_of_a_small_sphere_in_water_um2_per_um3": {"400 to 700 nm": 24, "700 to 1350 nm": 2.5}, "mean_interband_ε2_from_800_to_2500_nm": 47}, "ground_state": {"method": "r²SCAN", "program": "dft", "energy_above_hull_meV_per_atom": 36, "magnetic_order": "none"}, "notes_on_the_results": {"notes": ["The free electrons' plasma energy is 4.35 eV (4.5 along a, 4.3 along b and 4.3 along c). With the transitions between bands, the lowest plasmon lies at 9.27 eV, where the mean ε₁ rises through zero and ε₂, with the free electrons' part, is 0.91.", "The mean ε₂ of the transitions between bands is already over 1 at 0.3 eV, the lowest energy that is looked at, so no onset is given. A clear window, in which it stays under 1 just above the plasmon, is looked for only where the plasmon lies under 5 eV.", "At 633 nm, depending on the polarisation, it reflects 79% along a, 73% along b and 75% along c, a contrast of 5 points by the unrounded values.", "The absorption of a small sphere of it in water has no strong, clear peak between 0.5 and 5 eV, but rises to 163 μm² per μm³ by 5 eV. The sphere's plasmon needs ε₁ near −3.5 and a small ε₂."]}, "run_times": {"this_property": ["r²SCAN single point with independent-particle optics (13 atoms, 256 k-points, 128-point k-mesh for the optics, 172 bands, k·p interpolation between the k-points): 3.4 min on 4 vCPUs (AMD EPYC)."]}}